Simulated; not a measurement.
{"formula": "V3CrAl", "space_group": "C2/m", "property": "Bader charges", "method": {"name": "r²SCAN, with Bader's analysis of the density", "program": "our DFT code", "known_error": "In our tests on over 100 crystals, our DFT code's and VASP's mean charges of an element differed by 0.01 e in the median, and by about 0.3 e at most, in perchlorates, where our DFT code's match a calculation with all the electrons."}, "notes": ["Sites are numbered by element in the order of the structure's list, and are given only where an element's atoms differ by 0.05 e or more.", "A Bader charge is not an oxidation state: in a salt it's usually smaller, and in an alloy it also counts how the atoms share the space.", "Our own script averages the atoms' charges, and gives any maximum of the density on a bond between two like atoms of a non-metal or metalloid to those atoms.", "Electrons between the atoms, as in an electride, count as an atom's unless the density has a maximum there.", "The remaining notes are on the crystal's structure and ground state.", "r²SCAN puts the magnetic metals Cr, Fe and Co too low in energy beside many of their compounds, so one that has been made can seem unstable, most of all where that element is among its competing phases.", "r²SCAN can give a metal moments that are too large, or that the real one lacks, and can choose the wrong order."], "values": {"mean_charges_e": {"V": 0.18, "Cr": -0.42, "Al": -0.11}, "charges_of_unlike_sites_e": {"V1": 0.16, "V2": 0.3, "V3": 0.07}, "mean_basin_volumes_Å3": {"V": 13.0, "Cr": 14.9, "Al": 14.6}}, "structure": {"cell": {"a": 9.441, "b": 3.06, "c": 9.497, "beta": 88.98}, "sites": [["V", "4i", 0.0416, 0, 0.3538], ["V", "4i", 0.1476, 0, 0.0434], ["V", "4i", 0.3559, 0, 0.4614], ["Cr", "4i", 0.4671, 0, 0.1478], ["Al", "4i", 0.2432, 0, 0.7502]], "relaxed_in": "r²SCAN", "starting_structure": "a calculated one from the Alexandria database"}, "ground_state": {"method": "r²SCAN", "program": "our DFT code", "energy_above_hull_meV_per_atom": 130, "magnetic_order": "antiferromagnetic"}, "run_times": {"this_property": ["Our DFT code, r²SCAN single point with Bader charges (20 atoms, 320 k-points, spin-polarised): 2.1 min on 16 vCPUs (Intel Xeon)."]}}